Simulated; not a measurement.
{"formula": "Fe3Al", "space_group": "Fm-3m", "property": "relaxed structure and ground state", "method": {"name": "MS2", "program": "VASP 6.6.1", "in_general": "The crystal is relaxed with density functional theory in VASP, a plane-wave PAW code, using MS2, a meta-GGA functional, with spin. DFT starts from a learned potential's guess (PET-MAD or PET-OMat) where that lies near the starting structure, and from the starting structure too where the guess goes far. A few collinear magnetic orders are tried wherever a moment survives, and the relaxation keeps the starting symmetry unless such an order lowers it. All this is at 0 K, for perfectly ordered crystals, without zero-point energy, spin–orbit coupling, a Hubbard U or long-range dispersion forces. VASP gives the energies, forces and stresses, and our own optimiser moves the atoms and the cell, with the stress corrected for the finite cutoff. In our tests, runs on one structure settled in states up to 0.17 eV per atom apart, and volumes were up to 8% too small.", "caveats": ["In our tests on magnetic metals, MS2's runs in VASP on one structure settled in states up to 0.17 eV per atom apart."]}, "structure": {"cell": {"a": 5.635}, "sites": [["Fe", "4a", 0, 0, 0], ["Fe", "8c", 0.25, 0.25, 0.25], ["Al", "4b", 0.5, 0.5, 0.5]], "relaxed_in": "MS2", "starting_structure": "a calculated one from the Materials Project", "before_relaxation": {"space_group": "Fm-3m", "cell": {"a": 5.774}, "sites": [["Fe", "4a", 0, 0, 0], ["Fe", "8c", 0.25, 0.25, 0.25], ["Al", "4b", 0.5, 0.5, 0.5]]}}, "values": {"volume_Å3_per_atom": 11.18, "density_g_per_cm3": 7.22, "formation_energy_eV_per_atom": -0.14, "band_gap_eV": 0.0, "magnetic_order": "antiferromagnetic", "net_spin_moment_μB_per_formula_unit": 0.0, "largest_atomic_spin_moment_μB": 2.24}, "notes_on_the_results": {"notes": ["Relaxed Fe₃Al: space group Fm-3m, 4 atoms in the primitive cell, 11.18 Å³ per atom, 7.22 g/cm³", "Neighbours: Fe1 has 8 Fe at 2.44 Å and 6 Al at 2.82 Å. Fe2 has 4 Al at 2.44 Å and 10 Fe (4 at 2.44 and 6 at 2.82 Å). Al has 14 Fe (8 at 2.44 and 6 at 2.82 Å). The shortest Al–Al distance is 3.98 Å.", "Formation energy: −0.140 eV per atom, from ferromagnetic bcc Fe (space group Im-3m) and fcc Al (space group Fm-3m).", "Magnetism: antiferromagnetic, with no net moment. Spins are opposed in 1/4 of the Fe1–Fe2 pairs at 2.44 Å and in half of the Fe2–Fe2 pairs at 2.82 Å. The moments within atomic spheres, whose radii are about 0.4 of each atom's shortest bond and so grow with it, are Fe1 ±2.24, Fe2 ±1.23 μB.", "This is the lowest state found from 13 collinear starts. On the structure relaxed from parallel spins, rougher runs with fewer k-points give the states these energies in meV per Fe, by the share of pairs that are opposed: half of Fe1–Fe2 at 2.47 Å and all of Fe2–Fe2 at 2.85 Å, −17.3; this order (1/4 of Fe1–Fe2 at 2.47 Å and half of Fe2–Fe2 at 2.85 Å), −12.7; parallel (2.2 μB on Fe), 0; all of Fe1–Fe2 at 2.47 Å and none of Fe2–Fe2 at 2.85 Å, +260. With each relaxed and with the full k-points, this state lies 18.9 meV per Fe below parallel spins. The order that is lowest in the list ends 5.0 meV per Fe above this one. The list leaves out further states, from +0.6 up.", "This order strains the crystal by up to 0.4% and shifts atoms by up to 0.02 Å, which is averaged out in the structure above.", "Band gap (MS2): none, so it is a metal. The density of states at the Fermi level, averaged over about 0.1 eV, is 0.71 per eV per atom."]}, "run_times": {"this_calculation": ["VASP, MS2 single point, 18 runs (light settings): from 69 s (4 atoms, 5×5×5 k-mesh, spin-polarised) to 33 min (8 atoms, 256 k-points, spin-polarised) on 4 vCPUs (AMD EPYC), summing to 2.5 h.", "VASP, MS2 single point (8 atoms, 1,372 k-points, spin-polarised): 14 min on 16 vCPUs (AMD EPYC).", "The learned potential PET-OMat, finite-difference Hessian to precondition DFT's relaxation, 6 runs: from 6 s (4 atoms) to 7 s (8 atoms) on 4 vCPUs (Intel Xeon), summing to 41 s.", "VASP, MS2 relaxation, 7 runs (spin-polarised): from 4.7 min (4 atoms, 432 k-points, 3 steps) to 51 min (8 atoms, 1,372 k-points, 4 steps) on 16 vCPUs, summing to 2.1 h.", "VASP, MS2 single point with band energies (8 atoms, 1,372 k-points, bands at 150 k-points, spin-polarised): 24 min on 16 vCPUs (AMD EPYC).", "Together these used 54 vCPU-hours."]}}